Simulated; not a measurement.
{"formula": "CrPaSe4", "space_group": "C2/c", "property": "orbital make-up of the electronic states", "method": {"name": "r²SCAN, with Löwdin's projections of the states", "program": "our DFT code", "known_error": "In our tests on 61 crystals, our DFT code and VASP agreed within 0.05 eV on a centre and 1 point on a share nine times in ten, but another choice of orbitals often changes a share by 10 to 60% of itself, and typically moves a centre by 0.1 eV, or by 0.3 for an early metal's d and 0.7 for a metal's p."}, "notes": ["Our DFT code projects the states on free atoms' orbitals, made orthogonal by Löwdin's method, and our own script averages over energy, so counts and shares are approximate.", "A shell's centre is the mean energy of the middle 80% of its filled states, over all its element's atoms, and its marks are the means around their 10% and 90% points. Its count includes its share of the bonds, so a formally empty shell has one too.", "In reality the 5f states of Pa are much changed by spin–orbit coupling and by correlation, which are left out, so their figures are only a rough guide.", "The shares of the highest filled and the lowest empty state are means over any states that are degenerate with them. Those within 0.3 eV can differ, since a flatter band nearby can outweigh that state.", "The rest of the states lies in shells that aren't named, such as most elements' outer s, or in no orbital, as between the atoms. Most metals' empty p shells aren't projected on, so their neighbours' counts and shares take in part of that weight.", "The d shell of Pa is wide enough to take in part of the neighbours' states, so its weight in the filled states can be too high.", "These states are calculated without spin–orbit coupling, which would split Se 4p.", "The remaining notes are on the crystal's structure and ground state.", "Few compounds of Pa have been made, so a missing competing phase is likelier than usual.", "r²SCAN can choose the wrong magnetic order, or give one to a crystal that really has none."], "caution": "The crystal's structure or ground state is in some doubt; see the notes after the results.", "values": {"filled_shells": {"Cr 3d": {"electrons_per_atom": 4.7, "centre_eV": -2.33, "lower_mark_eV": -4.6, "upper_mark_eV": -0.9}, "Pa 6d": {"electrons_per_atom": 2.7, "centre_eV": null, "lower_mark_eV": null, "upper_mark_eV": -1.4}, "Pa 5f": {"electrons_per_atom": 1.7, "centre_eV": -1.54, "lower_mark_eV": -3.3, "upper_mark_eV": -0.5}, "Se 4p": {"electrons_per_atom": 4.4, "centre_eV": -2.76, "lower_mark_eV": -4.7, "upper_mark_eV": -0.9}}, "shares_within_0.3_eV_of_the_valence_band_top_percent": {"Se 4p": 56, "Pa 5f": 21, "Cr 3d": 17, "Pa 6d": 3, "the rest": 3}, "shares_within_0.3_eV_of_the_conduction_band_bottom_percent": {"Pa 5f": 58, "Cr 3d": 24, "Se 4p": 9, "Pa 6d": 4, "the rest": 4}, "shares_of_the_highest_filled_state_percent": {"Se 4p": 65, "Cr 3d": 16, "Pa 5f": 11, "Pa 6d": 6, "the rest": 2}, "shares_of_the_lowest_empty_state_percent": {"Cr 3d": 46, "Pa 5f": 29, "Pa 6d": 10, "Se 4p": 9, "the rest": 7}, "other_spins_edge_below_the_valence_band_top_eV": 0.32, "other_spins_edge_above_the_conduction_band_bottom_eV": 0.44, "top_and_bottom_have_opposite_spins": false}, "structure": {"cell": {"a": 8.148, "b": 13.519, "c": 6.403, "beta": 127.12}, "sites": [["Cr", "4e", 0, 0.0741, 0.25], ["Pa", "4e", 0, 0.6358, 0.25], ["Se", "8f", 0.1456, 0.2137, 0.1468], ["Se", "8f", 0.2505, 0.036, 0.7354]], "relaxed_in": "r²SCAN", "starting_structure": "a calculated one from the Alexandria database"}, "ground_state": {"method": "r²SCAN", "program": "our DFT code", "energy_above_hull_meV_per_atom": 44, "magnetic_order": "ferromagnetic"}, "notes_on_the_results": {"notes": ["Part of Pa 6d lies far down, among the s bands, which pull its lower mark down to −12.8 eV, and can pull its centre too, which comes out at −4.62 eV, so neither is given as a value.", "Energies are from the valence-band top, and states are counted down to −12 eV, or −17 for Cr 3d, Pa 6d and Se 4p. A shell may have gaps between its marks, so its centre is a mean and needn't be a level. Weight in a distant band can pull a mark far out, and the centre too.", "The remaining notes are on the crystal's structure and ground state.", "The gap depends on the magnetic order: on the k-points of the final runs in r²SCAN, an order with opposed spins at +6.1 meV per Cr has a gap about 0.3 eV wider than the given order's.", "Without a U, the gap in r²SCAN of a compound with moments on an open d shell can be several times too narrow."]}, "run_times": {"this_property": ["Our DFT code, r²SCAN single point with density of states (12 atoms, 5×5×5 k-mesh, 10×10×10 k-mesh for the density of states, spin-polarised): 3.4 min on 16 vCPUs (Intel Xeon)."]}}